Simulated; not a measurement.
{"formula": "AuZn", "space_group": "Pm-3m", "property": "Mössbauer parameters", "of": {"nucleus": "197Au"}, "method": {"name": "r²SCAN", "program": "dft", "known_error": "Those of linear gold(I) were 11 to 38% too small, and those of square-planar gold(III) up to 1.9 mm/s off, most of all where the measured one is near zero."}, "notes": ["Spin–orbit coupling is left out, which can move the gradients at and beside Au. In our tests it moved some heavy elements' by next to nothing, and Bi's in Bi₂Se₃ by over half.", "The remaining notes are on the crystal's structure and ground state.", "A real form can lie above another if it is made at high pressure or temperature. DFT can also misrank two forms, as r²SCAN puts rutile above anatase, and hcp Co above bcc."], "values": {"sites": {"Au": {"isomer_shift_mm_per_s": null, "quadrupole_splitting_mm_per_s": 0.01, "Vzz_1e21_V_per_m2": 0.084, "asymmetry": 0, "Vzz_axis": "along ⟨100⟩"}}}, "structure": {"cell": {"a": 3.149}, "sites": [["Au", "1a", 0, 0, 0], ["Zn", "1b", 0.5, 0.5, 0.5]], "relaxed_in": "r²SCAN", "starting_structure": "a calculated one from the Open Quantum Materials Database"}, "ground_state": {"method": "r²SCAN", "program": "dft", "energy_above_hull_meV_per_atom": 11, "magnetic_order": "none"}, "notes_on_the_results": {"notes": ["The parameters are for atoms at rest. Velocities are for the γ ray of 77.3 keV. The splitting has the sign of eQVzz, for the ground level's tabulated quadrupole moment Q of +547 mb (Stone, IAEA, INDC(NDS)-0833, 2021).", "At Au the isomer shift comes out as +1.95 mm/s.", "By Löwdin's projections in the DFT code, Au's d orbitals hold 9.79 electrons, and dxy + dx²−y² − (dxz + dyz)/2 − dz² is 0.00, with z along the axis of Vzz. These counts move charge from anions to cations, so they compare only between sites with like neighbours, and to about 0.03 electron. A positive imbalance makes Vzz more positive, but uneven p orbitals, which aren't counted, often outweigh it.", "The isomer shift is against a source in Pt, from the density at the nucleus by a straight line that is fitted to the measured shifts of 12 sites. It misses those by nearly a fifth of their range, so the shift isn't given as a value.", "The structure's symmetry would allow no gradient at Au, but the calculated crystal lies slightly off that symmetry, by too little to be shown.", "The remaining notes are on the crystal's structure and ground state.", "The crystal's relaxation began in space group Cmmm with 2 atoms in the primitive cell, and ended within 0.03 Å of the higher symmetry of space group Pm-3m.", "The crystal lies 11 meV per atom above another structure of this formula, one built by analogy with a form of AuBe, in space group P2_13."]}, "run_times": {"this_property": ["r²SCAN single point with electric field gradients (2 atoms, 31,250 k-points): 49 s on 4 vCPUs (Intel Xeon).", "r²SCAN single point with electric field gradients on a coarser k-mesh as a check (2 atoms, 11,664 k-points): 9 s on 4 vCPUs (Intel Xeon).", "r²SCAN single point (2 atoms, 6,656 k-points): 17 s on 4 vCPUs (Intel Xeon).", "Together these used 5.0 vCPU-minutes."]}}